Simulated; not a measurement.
{"step": "TaF5* → TaF4* + F*", "covered_by": "C2H5*, 4 in the cell, or 2.9 a nm²", "face": "Al₃Ta(110)", "about": "Part of a network of reactions for the thermal atomic layer deposition of Al3Ta on itself. The slab was cut from the crystal at rev-vdW-DF2's lattice (a = 3.846, c = 8.550 Å), and is 8.1 Å thick, with its lowest 57% of atoms held and Al outermost. In rev-vdW-DF2 it had the lowest surface energy of 23 endings of 9 low-index faces that aren't polar, each in its smallest cell, at chemical potentials midway between those of the film's equilibria with its two neighbouring solids. In rev-vdW-DF2's tests of this slab with Cl, CO and an adatom, a finer k-mesh than the energies' moved an energy of adsorption by up to 0.01 eV (0.7%), a wider cell (where the site was the same) by 0.01 eV (0.6%), and more held layers by 0.04 eV (2.3%), where the percentages are of those energies' mean size.", "method": "Plane-wave PAW DFT in our DFT code. rev-vdW-DF2 made the structures and vibrations, from starts that learned potentials proposed, and r²SCAN+rVV10, optB88-vdW and RPBE are single points on those structures. optB88-vdW is close kin to rev-vdW-DF2, so their agreement shows little. RPBE has no dispersion, so it binds large fragments too weakly, to the slab and to each other. A star marks what is adsorbed. Energies are electronic, with no zero-point energy unless they say so. PET-MAD ran with D3 dispersion. The slab is Al66Ta18, with its lowest 48 atoms held, in a cell of 1.40 nm² by 25 Å, with a dipole correction. Its k-mesh is 2×2 shifted for structures and 3×3 for energies, which are extrapolated from a Gaussian smearing of 0.2 eV. Each energy had a search for lower electronic states. rev-vdW-DF2's also tested for a magnet, and the other methods have spin only where it found one. In a bond or a structure the slab's atoms are marked (s) and the layer's (l), and z is from the slab's highest atom under the layer alone. Atoms count as bonded within 1.22 times the sum of their covalent radii plus 0.1 Å, and hollows of different stacking aren't told apart. Wavenumbers are with the slab held still, so by the reduced mass the stretch of a bond to one of its atoms is too low, by up to about half where that atom is much the lighter. The layer is held still too, so the stretch of a heavy atom's bond to one of its light atoms can be several times too low. The layer's copies are spectators, and whatever the equation names is added to them. Every structure has that same count, which stay whole on the slab but are arranged anew, and its energy is taken against the layer alone, as its own search arranged it, which needn't be the lowest way. What is added can squeeze the spectators into the rest of a small cell, which can cost more than on a wide face at this coverage. Only a metal atom that is added, bare or in a complex, may bond to spectators, and not if one of its ligands is their like. Any other bond to one counts as another species, and so as another step. Whether such a layer would form, or last at a process's temperature, isn't tested here. Each reactant and product is at its lowest found, in a cell of its own with the whole layer. But TaF5* was sought by landing the free molecule, so a lower form may lie behind a barrier. A path may pass through such a form, and the values still count from the given one.", "the_layer_alone_in_rev-vdW-DF2": {"copies_by_their_bonds": {"C to 1 Al": 4}}, "search": "The learned potential PET-MAD began 18 scans and 40 guesses with the bonds half made, tried tops in 64 further arrangements of the spectators, and refined the lowest. DFT tried 3 of its lowest paths, and a lower one may exist. Moves between sites, of the spectators too, are taken to be faster than the step.", "known_errors": ["Against 15 barriers of small molecules on Ru, Rh, Ir and NiAl, derived from measurements (three are those of functionals that match molecular beams, one of them RPBE), the mean absolute error was 0.41 eV (46% of the mean size) in rev-vdW-DF2, 0.50 (55%) in r²SCAN+rVV10, 0.35 (39%) in optB88-vdW and 0.16 (18%) in RPBE. On average rev-vdW-DF2 put the 7 from the gas 0.56 eV (77%) too low, the 5 splittings on the surface 0.29 eV (31%) too low and the 3 recombinations 0.28 eV (22%) too high. In rev-vdW-DF2, 29 differences between them of over 0.2 eV (0.87 on average) were 58% off, and 86% had the right sign. So rev-vdW-DF2 missed our pass mark (0.2 eV and 25%, with differences under 50% off and 85% right in sign). RPBE met it. Trends between faces are barely tested. No measured case had a halogen, a precursor or a large ligand, or was on Mo or a silicide.", "In all 26 whole reactions that were checked against tabulated enthalpies (of metal halides, carbonyls and RuO₄), all four methods put the way from the gaseous precursor to the film too far uphill, by a mean 1.6 to 1.9 eV a molecule (47% to 57% of the mean size). Their spread doesn't show this error, and how it's shared among the steps is unknown.", "That check is of clean faces. Among spectators only two values were checked, water's binding among O on Ru and CO's barrier to burning among O on Rh (with 0.44 of a layer, against the measured 0.5), and the mean absolute error was 0.18 eV (20% of the mean size) in rev-vdW-DF2, 0.33 (37%) in r²SCAN+rVV10, 0.18 (21%) in optB88-vdW and 0.27 (30%) in RPBE. These are too few for a pass.", "A lower arrangement may exist. A fragment that is no step's reactant has seldom had such a start.", "Of 161 random states and tops on covered faces, a search twice as long from another seed found one lower by over 0.1 eV for 29 (18%), by 1.12 eV at most, and only a higher one for 25. It found one for 1 of the 2 that had none.", "In 14 random cases with no spin in the narrower cells, VASP's r²SCAN+rVV10 gave the saddles' heights over their two ends within 0.008 eV of this program's on average (1.0% of their mean size), and 0.04 eV at worst."], "outcome": "The top is a saddle that was converged on DFT's forces, with a negative curvature along its mode. DFT relaxations from its two sides gave the structures before and after it. Those could stop at 0.05 eV/Å, so either may be a shelf and no true minimum.", "top_above_the_reactants_eV": {"covered": {"rev-vdW-DF2": 0.07, "r²SCAN+rVV10": 0.1, "optB88-vdW": 0.07, "RPBE": 0.03, "range": "0.07 eV, of values near zero (0.03 eV without RPBE)"}, "clean": {"rev-vdW-DF2": 0.11, "r²SCAN+rVV10": 0.14, "optB88-vdW": 0.12, "RPBE": 0.07}}, "top_above_the_free_molecule_eV": {"covered": {"rev-vdW-DF2": -2.04, "r²SCAN+rVV10": -2.38, "optB88-vdW": -2.2, "RPBE": -0.62, "range": "1.76 eV, 97% of their mean size (0.34 eV without RPBE)", "signs": "agree"}, "clean": {"rev-vdW-DF2": -2.1, "r²SCAN+rVV10": -2.43, "optB88-vdW": -2.22, "RPBE": -0.81}}, "top_above_the_products_eV": {"covered": {"rev-vdW-DF2": 0.18, "r²SCAN+rVV10": 0.12, "optB88-vdW": 0.17, "RPBE": 0.23, "range": "0.11 eV, 63% of their mean size (0.06 eV without RPBE)"}, "clean": {"rev-vdW-DF2": 0.23, "r²SCAN+rVV10": 0.15, "optB88-vdW": 0.22, "RPBE": 0.33}}, "reaction_energy_eV": {"covered": {"rev-vdW-DF2": -0.11, "r²SCAN+rVV10": -0.03, "optB88-vdW": -0.1, "RPBE": -0.2, "range": "0.17 eV, 155% of their mean size (0.08 eV without RPBE)", "signs": "too near zero to tell"}, "clean": {"rev-vdW-DF2": -0.12, "r²SCAN+rVV10": -0.01, "optB88-vdW": -0.1, "RPBE": -0.25}}, "rise_of_the_top_from_the_clean_face_eV": {"rev-vdW-DF2": 0.06, "r²SCAN+rVV10": 0.04, "optB88-vdW": 0.02, "RPBE": 0.19, "range": "0.17 eV, of values near zero (0.04 eV without RPBE)", "signs": "too near zero to tell"}, "entrance": "PET-MAD pressed the molecule through the layer onto the slab and lifted it off in several ways, and DFT relaxed only the highest point of the lowest one or two, with the height of its centre held and springs that keep its bonds from stretching far, which can raise it. A point whose layer then moved by over 0.8 Å is passed over, so the easiest way in may be lower. It lay 5.8 Å from the slab, and at -0.11 eV against the free molecule in rev-vdW-DF2. So no clear barrier over the gas was seen, but the potential may hide one further in. The layer moved by up to 0.5 Å in that relaxation, so a point further in may lie higher.", "rates": {"about": "By transition-state theory, at kT/h over the highest in free energy of the top and the two sides, with no tunnelling, diffusion or count of equivalent paths. Where two fragments meet, a constant is per site, and is to be multiplied by both coverages. The adsorbate's atoms vibrate harmonically on a rigid slab, with imaginary modes and those under 50 cm⁻¹ raised to that, which understates the entropy of what is loosely bound. They leave out the layer's own vibrations and the entropy of its arrangements.", "°C": [200, 300, 400], "forward": {"rev-vdW-DF2_zero_point_change_to_the_top_eV": -0.02, "rev-vdW-DF2_prefactor_over_the_top_at_300_°C_per_s": "4.3e+12", "log10_rate_constant_per_s": {"rev-vdW-DF2": [12.0, 12.2, 12.2], "r²SCAN+rVV10": [11.7, 11.9, 12.0], "optB88-vdW": [12.1, 12.2, 12.3], "RPBE": [12.4, 12.5, 12.5], "range": [0.7, 0.6, 0.5], "range_without_RPBE": [0.4, 0.3, 0.3]}}, "backward": {"rev-vdW-DF2_zero_point_change_to_the_top_eV": 0.02, "rev-vdW-DF2_prefactor_over_the_top_at_300_°C_per_s": "1.5e+12", "log10_rate_constant_per_s": {"rev-vdW-DF2": [10.1, 10.4, 10.7], "r²SCAN+rVV10": [10.7, 10.9, 11.1], "optB88-vdW": [10.2, 10.5, 10.7], "RPBE": [9.5, 9.9, 10.2], "range": [1.2, 1.0, 0.9], "range_without_RPBE": [0.6, 0.5, 0.4]}}, "from_the_gas": {"about": "Of an ideal gas that is trapped at every collision, and then either leaves or takes this step, on 15 sites a nm². It assumes a free way to where the path begins, which may be a ready hole in the layer, so the real chance may be orders of magnitude lower.", "collisions_per_site_and_s_at_10_Pa": [4900.0, 4400.0, 4100.0], "log10_chance_per_collision_if_the_way_in_is_free": {"rev-vdW-DF2": [0.0, 0.0, 0.0], "r²SCAN+rVV10": [0.0, 0.0, 0.0], "optB88-vdW": [0.0, 0.0, 0.0], "RPBE": [-0.1, -0.6, -1.2], "range": [0.1, 0.6, 1.2], "range_without_RPBE": [0.0, 0.0, 0.0]}}}, "in_rev-vdW-DF2": {"apart": {"TaF5*": "Ta to 4 Al and 1 Ta; F to 1 Al (×4)", "TaF4*": "Ta to 4 Al and 1 Ta; F to 1 Al (×4)", "F*": "F to 2 Al"}, "along_the_path": {"before": {"eV_against_the_top_on_the_structures_mesh": -0.07, "parting_Ta1–F3_Å": 2.21, "bonded": "Ta to 4 Al and 1 Ta; F to 1 Al (×4)"}, "top": {"eV_against_the_top_on_the_structures_mesh": 0.0, "parting_Ta1–F3_Å": 2.42, "bonded": "Ta to 4 Al and 1 Ta; F to 2 Al; F to 1 Al (×3)"}, "after": {"eV_against_the_top_on_the_structures_mesh": -0.16, "parting_Ta1–F3_Å": 3.06, "bonded": "Ta to 4 Al and 1 Ta; F to 2 Al; F to 1 Al (×3)"}}, "at_the_top": {"bonds_to_the_slab_Å": {"Ta1–Ta(s)": [2.69], "Ta1–Al(s)": [2.98, 2.98, 3.02, 3.11], "F3–Al(s)": [1.82, 2.3], "F4–Al(s)": [1.91], "F5–Al(s)": [1.83], "F6–Al(s)": [2.04]}, "own_bonds_Å": {"Ta1–F2": 1.9, "Ta1–F3": 2.42, "Ta1–F4": 2.06, "Ta1–F5": 2.14, "Ta1–F6": 2.02}, "bader_charge_e": -2.32, "bader_charges_e": {"Ta1": 1.72, "F2": -0.66, "F3": -0.91, "F4": -0.82, "F5": -0.84, "F6": -0.8}, "work_function_eV": {"the_layer_alone": 4.45, "with_it": 4.58}, "wavenumbers_cm-1": "65i 74 90 101 131 157 187 194 260 265 310 323 354 404 425 430 472 604", "to_the_nearest_spectators_Å": ["F2–H(l) 2.59", "F3–H(l) 2.67", "F2–H(l) 2.71"], "structure_Å": "Ta1 0.00 0.00 1.19; F2 1.65 0.44 2.01; F3 0.39 2.39 1.16; F4 -1.41 -1.47 1.51; F5 1.00 -1.87 1.47; F6 -1.62 1.15 1.56; Ta(s) 0.02 0.03 -1.50; Al(s) 1.42 -2.22 -0.28; Al(s) -1.48 2.20 -0.17; Al(s) -1.46 -2.15 -0.28; Al(s) 1.43 2.30 -0.33; H(l) 4.08 1.24 2.41; H(l) -0.91 4.33 2.43; H(l) 3.58 -1.43 2.38"}}, "run_times": ["a search for a fragment's layers with the learned potential PET-MAD (210 atoms): 9,324 s on 16 vCPUs (AMD EPYC).", "anneals by molecular dynamics, and relaxations with a learned potential, and not DFT (112 atoms): 101 s on one shared H100.", "relaxations with a learned potential, and not DFT (112 atoms): 2 s on one shared H100.", "rev-vdW-DF2 relaxation of a slab in our DFT code, 5 runs (112 atoms): 142 to 340 s each on 16 vCPUs (AMD EPYC).", "rev-vdW-DF2 single point on a slab in our DFT code, with a search for lower electronic states, 4 runs (112 to 118 atoms): 22 to 701 s each on 16 vCPUs (AMD EPYC, Intel Xeon).", "a search for a fragment's poses with the learned potential PET-MAD (90 atoms): 678 s on 16 vCPUs (AMD EPYC).", "a search for a step's saddles with the learned potential PET-MAD, 2 runs (90 to 118 atoms): 815 to 2,142 s each on 16 vCPUs (Intel Xeon).", "a search for a fragment's poses among spectators with the learned potential PET-MAD (118 atoms): 913 s on 16 vCPUs (Intel Xeon).", "rev-vdW-DF2 search for a saddle and its ends in our DFT code, with the learned potential PET-MAD choosing the steps (118 atoms): 854 s on 16 vCPUs (Intel Xeon).", "r²SCAN+rVV10 single point on a slab in our DFT code, with a search for lower electronic states, 2 runs (112 to 118 atoms): 187 to 219 s each on 16 vCPUs (AMD EPYC, Intel Xeon).", "optB88-vdW single point on a slab in our DFT code, with a search for lower electronic states, 2 runs (112 to 118 atoms): 100 to 134 s each on 16 vCPUs (Intel Xeon).", "RPBE single point on a slab in our DFT code, with a search for lower electronic states, 2 runs (112 to 118 atoms): 47 to 97 s each on 16 vCPUs (AMD EPYC, Intel Xeon).", "rev-vdW-DF2 force constants of an adsorbate by finite differences in our DFT code (118 atoms): 705 s on 16 vCPUs (Intel Xeon)."]}